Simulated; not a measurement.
{"formula": "SrCa2Pd2Pt7", "space_group": "R-3m", "property": "vacancy", "of": {"defect": "Sr vacancy", "ends_as": "Ca on Sr's site beside a vacancy of Ca", "charge": 0}, "method": {"name": "r²SCAN supercell, relaxed in a fixed cell", "program": "dft", "known_error": "In 25 pure metals the vacancy's energy was 0.3 eV from the measured one on average and up to 1.1 eV off; no alloy or metallic compound was checked, and of magnetic compounds only two oxides, whose O vacancies were 0.3 and 0.9 eV too high."}, "notes": ["It is in a supercell of 48 atoms that repeats every 10.8 Å.", "In the compound the chemical potential of Sr is at most its element's, and wherever it is lower, the vacancy costs less by as much.", "The values leave out spin–orbit coupling."], "caution": "Some of these results are doubtful; see the notes after them.", "structure": {"cell": {"a": 5.396, "c": 26.492}, "sites": [["Sr", "3a", 0, 0, 0], ["Ca", "6c", 0, 0, 0.1414], ["Pd", "6c", 0, 0, 0.332], ["Pt", "3b", 0, 0, 0.5], ["Pt", "18h", 0.1651, 0.8349, 0.248]], "relaxed_in": "r²SCAN", "starting_structure": "a calculated one from the Open Quantum Materials Database"}, "values": {"formation_energy_with_its_atom_put_in_its_element_eV": 3.73, "the_same_with_no_atom_moved_eV": 4.52, "element_as": "fcc Sr (space group Fm-3m, ferromagnetic in r²SCAN, unlike the real metal; the moments lower that metal by about 8 meV per Sr atom)", "change_of_net_moment_muB": 0.0}, "ground_state": {"method": "r²SCAN", "program": "dft", "energy_above_hull_meV_per_atom": 0, "magnetic_order": "none"}, "notes_on_the_results": {"notes": ["The energy with no atom moved is rough, since it adds the gain by relaxing as found on the relaxation's coarser k-points.", "Relaxing moves the nearest atoms: 6 Pd by 0.06 Å inwards on average; 12 Pt by under 0.01 Å. One Ca atom moves into the empty site and leaves its own, so the defect is an antisite beside a vacancy of Ca. The distances that shorten by 0.4 Å or more, to under 3.6 Å, are 6 Ca–Pd from 4.87 to 3.09 Å.", "The final run's finer k-points raised the vacancy's energy by 0.18 eV, which is included. A learned potential (PET-OMat) gave DFT its first guess, and found no other low minimum by pushing the atoms around this vacancy. The potential also relaxed nearby atoms of other elements into the empty site. Only its lowest result was a further starting structure for DFT, with one Ca moved in from 3.7 Å away. That led to the lowest form. A form with the site still empty could persist behind a barrier, which wasn't calculated. Such a search can miss a still lower form. Also relaxed: the same site from its first guess, 0.60 eV higher (its largest move is Ca's 0.16 Å)."]}, "run_times": {"this_property": ["The learned potential PET-OMat, relaxations of a supercell with a vacancy (47 atoms, 1 defect position): 27 s on 16 vCPUs (Intel Xeon).", "r²SCAN relaxation in a fixed cell (47 atoms, 16 k-points, 4 steps): 14 s on 16 vCPUs (AMD EPYC).", "r²SCAN single point, 4 runs: from 12 s (12 atoms, 784 k-points) to 48 s (47 atoms, 196 k-points) on 16 vCPUs (AMD EPYC), summing to 99 s.", "r²SCAN single point, 2 runs: 9 s (12 atoms, 64 k-points) and 33 s (47 atoms, 16 k-points) on 4 vCPUs (AMD EPYC).", "r²SCAN relaxation in a fixed cell, 2 runs (16 k-points): 2.2 min (47 atoms, 5 steps) and 3.5 min (48 atoms, 4 steps) on 4 vCPUs (Intel Xeon).", "r²SCAN single point, 3 runs (47 atoms): from 5.3 min (16 k-points, spin-polarised) to 22 min (196 k-points) on 4 vCPUs (Intel Xeon), summing to 36 min.", "Together these used 3.5 vCPU-hours.", "Its runs, timed or not, include those on the perfect crystal, but not any shared ones behind its element's energy.", "Besides those, the learned potential PET-OMat, relaxations with an atom of another element moved into the empty site: 6 min on 16 vCPUs (AMD EPYC), for 64 vacancies at once."]}}